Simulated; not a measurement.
{"formula": "HfTaFe2", "space_group": "P4/mmm", "property": "magnetic ground state among collinear orders", "method": {"name": "r²SCAN", "program": "dft", "known_error": "On metals of V to Ni other than oxides and halides in our tests, it told rightly whether a magnet has a net moment or is an antiferromagnet in 82 of 96, made strong magnets' net moments 14% too large on average, and gave moments to 13 of 22 that have no magnetic order. Its competing phases and elements may have used any of our builds. Put on one zero, their energies agreed within 0.13 meV per atom in nine of ten, but about one magnetic run in fifty ended in another state."}, "notes": ["The moments are spins alone, and a site's is that within a sphere whose radius is about 0.4 of its atom's shortest bond.", "The values with spin–orbit coupling rest on a further run, with no atom moved and the spins started along c. All the others leave it out.", "r²SCAN puts the magnetic metals Cr, Fe and Co too low in energy beside many of their compounds, so one that has been made can seem unstable, most of all where that element is among its competing phases.", "Plain r²SCAN's moments in the antiferromagnetic metals that we tested were about right where the measured ones are large, but 1 to 2 μB too high where those are about 2 μB or less. Plain r²SCAN also gives moments, small or large, to many metals that have no magnetic order."], "caution": "Some of these results are doubtful; see the notes after them.", "values": {"magnetic_order": "antiferromagnetic", "kind_of_order_is_decided_in_this_method": true, "net_moment_μB_per_formula_unit": 0.0, "site_moments_μB": {"Fe": [1.4, -1.4]}, "with_spin_orbit": {"sizes_of_spin_moments_μB": {"Fe": 1.41}}, "without_it_on_the_same_k_points": {"sizes_of_spin_moments_μB": {"Fe": 1.4}}, "list_of_orders": [{"order": "the ground state's order (spins opposed in all of the Fe–Fe pairs at 3.09 Å, none at 3.11 Å and 2/3 at 4.38 Å)", "energy_meV_per_magnetic_atom": -10.5}, {"order": "spins opposed in none of the Fe–Fe pairs at 3.09 Å, half at 3.11 Å and 2/3 at 4.38 Å", "energy_meV_per_magnetic_atom": -4.2}, {"order": "parallel spins", "energy_meV_per_magnetic_atom": 0}, {"order": "spins opposed in half of the Fe–Fe pairs at 3.09 Å, none at 3.11 Å and 1/3 at 4.38 Å", "energy_meV_per_magnetic_atom": 9.2}]}, "structure": {"cell": {"a": 4.415, "c": 3.047}, "sites": [["Hf", "1a", 0, 0, 0], ["Ta", "1c", 0.5, 0.5, 0], ["Fe", "2e", 0, 0.5, 0.5]], "relaxed_in": "r²SCAN", "starting_structure": "a calculated one from the Alexandria database"}, "ground_state": {"method": "r²SCAN", "program": "dft", "energy_above_hull_meV_per_atom": 118}, "notes_on_the_results": {"notes": ["By their coarse meshes of k-points, the list's energies can be several meV off.", "Spins are opposed in all of the Fe–Fe pairs at 3.05 Å and in none at 3.12 Å. The spins form alternating (001) layers, 3.0 Å apart.", "This is the lowest state found from 17 collinear starts. The list's distances and energies, per Fe, are from rougher runs with fewer k-points, on the structure relaxed from parallel spins. With the two compared states relaxed and with the full k-points, this state lies 12.7 meV per Fe below parallel spins. The list leaves out further states, from +53 up."]}}